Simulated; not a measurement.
{"formula": "Ag2WO4", "space_group": "Pnnm", "property": "the band gap in LAK, TASK, mTASK or HLE17, semilocal stand-ins for a hybrid", "method": {"name": "a meta-GGA made for gaps, starting from the crystal as relaxed in r²SCAN", "program": "VASP 6.6.1", "settings": {"functional": "TASK"}, "run_in": "TASK", "in_general": "Each meta-GGA is self-consistent on the ground state's structure and magnetic order, without spin–orbit coupling. In our tests against measured gaps, mean errors for s–p semiconductors and wide-gap insulators were: TASK +0.1 and −0.5 eV, mTASK +0.4 and +0.5, LAK −0.2 and −2.4, HLE17 −0.3 and −1.7, and r²SCAN −0.6 and −2.5. All were low for oxides with empty d shells, and TASK averaged −0.7 in oxides and fluorides. VASP gives the levels, and our own scripts find the band edges. Any check in GPAW calls Libxc through a wrapper of our own for LAK and HLE17, and makes some of its PAW files afresh."}, "values": {"band_gap_in_TASK_in_eV": 2.42, "excess_of_the_least_direct_gap_over_the_band_gap_in_TASK_in_eV": 0}, "structure": {"cell": {"a": 6.169, "b": 10.136, "c": 12.125}, "sites": [["Ag", "2a", 0, 0, 0], ["Ag", "2c", 0, 0.5, 0], ["Ag", "4e", 0, 0, 0.2818], ["Ag", "8h", 0.0117, 0.2456, 0.1491], ["W", "4f", 0, 0.5, 0.3558], ["W", "4g", 0.4858, 0.7262, 0], ["O", "4g", 0.2961, 0.3896, 0], ["O", "4g", 0.3391, 0.916, 0], ["O", "8h", 0.1655, 0.6535, 0.3896], ["O", "8h", 0.1823, 0.1748, 0.3867], ["O", "8h", 0.1857, 0.4228, 0.2637]], "relaxed_in": "r²SCAN", "starting_structure": "a calculated one from the Materials Project"}, "notes_on_the_results": {"notes": ["Band gap in TASK, by VASP, on the structure that r²SCAN gave: 2.42 eV, direct, at a point near k = (0, 0.37, 0). Here k is in the reciprocal axes of the conventional cell.", "Band gap in r²SCAN itself, by our DFT code in the ground state: 1.87 eV, indirect, from a point near k = (0, 0.26, 0) to the zone-boundary point k = (0, 0.5, 0)."]}, "run_times": {"this_calculation": ["VASP, TASK ground state and band-edge search (56 atoms, 12 k-points): 60 min on 16 vCPUs (AMD EPYC)."]}}